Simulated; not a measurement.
{"material": "amorphous Sn₄₃In₃₁Ga₁₄Zn₁₂ oxide", "family": "amorphous oxide semiconductors", "design": {"base": "Sn", "second": "In", "second_percent": 31, "third": "Ga", "third_percent": 14, "fourth": "Zn", "fourth_percent": 12}, "nominal_atomic_percent": {"Ga": 5.27, "In": 11.68, "O": 62.34, "Sn": 16.2, "Zn": 4.52}, "method": "One cell of this glass, which learned potentials quenched from the melt and DFT then relaxed. One cell's values scatter about the glass's. Springs kept the hot anions from pairing. So fast a quench leaves more disorder than a real glass has, and the composition may really crystallise or unmix. VASP then calculated the cells in r²SCAN+rVV10 at one k-point, without spin. A cell counts as relaxed if no force is over 0.15 eV/Å. A learned potential proposes how the ions follow a strain or a field, and directions in which it slides are pinned. That can leave one cell's modulus a fifth too high. The moduli are Voigt's averages, an upper bound. Neighbours are counted within 1.32 times the cation's usual distance to its three nearest anions, and their means are over the cations. The mean bond length averages each kind of bond's median. The formation energy is from the elements' crystals and molecules, whose runs had their own cutoff and k-meshes, with no correction. The electrons' responses are plain r²SCAN's. The spectrum is of independent electrons on a finer mesh, with the empty bands raised by HSE06's shift. Tauc's line is fitted where α is 30,000 to 200,000 per cm, and no gap is given where it ends well below the cells' lowest transitions. The index is at 633 nm, from ε∞ in a finite field, with that spectrum's dispersion.", "check_against_measurements": {"summary": "Against measurements on dense films and bulk glasses of oxides and oxynitrides, this method's mean error, and its root-mean-square error in a change, were: density 1% low and 5% (45 cases); Young's modulus 18% low and 21% (29 cases); index 1% high and 3% (34 cases); dielectric constant κ 3% low and 37% (76 cases); Tauc gap 13% low and 23% (31 cases, and 1 with no value). Over amorphous materials of all sorts, they were 1% high and 2% for 50 bond lengths, and 1% high and 13% for 53 coordination numbers. No formation energy or thermal conductivity was compared.", "properties": {"density": {"bar": "met", "least_change_taken_as_resolved": "12%"}, "Young's modulus": {"bar": "missed, with an error in a change of 21% (23% among films), against a bar of 11% and 64% for predicting no change", "least_change_taken_as_resolved": "26%"}, "refractive index": {"bar": "missed, with an error in a change of 4.1% among films, against a bar of 3.5% and 19% for predicting no change", "least_change_taken_as_resolved": "7%"}, "dielectric constant κ": {"bar": "missed, with an error in a change of 37% (45% among films), against a bar of 15% and 90% for predicting no change", "least_change_taken_as_resolved": "57%"}, "mean bond length": {"bar": "missed, with an error in a change of 2.7% among films, against a bar of 2% and 22% for predicting no change", "least_change_taken_as_resolved": "4%"}, "mean coordination number": {"bar": "missed, with an error in a change of 13% (15% among films), against a bar of 10% and 69% for predicting no change", "least_change_taken_as_resolved": "17%"}}}, "atoms_in_the_cell": {"Ga": 5, "In": 11, "O": 61, "Sn": 16, "Zn": 5}, "density_g_per_cm3": 6.424, "youngs_modulus_gpa": 116.374, "mean_coordination": 5.351, "mean_bond_length_angstrom": 2.058, "formation_energy_ev_per_atom": -1.789, "bulk_modulus_gpa": 126.177, "shear_modulus_gpa": 43.221, "failures": [], "structure_from_the_learned_potential": {"cubic_cell_side_angstrom": 10.767, "positions_angstrom": {"Ga": [[3.515, 6.382, 1.902], [0.775, 2.779, 5.92], [2.83, 5.278, 6.702], [4.611, 5.89, 9.468], [6.457, 7.661, 0.945]], "In": [[6.521, 4.494, 0.891], [8.441, 1.469, 6.177], [4.707, 8.03, 6.678], [9.701, 1.826, 9.428], [3.464, 3.919, 3.785], [2.328, 9.264, 1.911], [9.289, 7.442, 2.319], [1.526, 1.719, 0.861], [5.453, 9.227, 3.505], [9.157, 5.087, 5.078], [8.849, 8.425, 5.543]], "O": [[3.504, 2.295, 1.196], [8.394, 3.872, 0.358], [3.825, 0.577, 8.86], [7.547, 8.168, 7.232], [0.993, 1.23, 4.815], [4.899, 5.192, 2.809], [6.419, 2.042, 6.001], [1.285, 4.298, 6.909], [2.832, 7.017, 6.018], [1.101, 0.16, 2.217], [4.349, 8.205, 8.736], [6.969, 4.765, 5.139], [6.631, 2.824, 2.169], [9.076, 0.842, 2.921], [2.259, 2.525, 9.599], [4.15, 1.974, 3.935], [8.301, 6.867, 4.256], [1.248, 6.646, 8.885], [9.614, 3.204, 6.021], [0.37, 1.657, 7.496], [4.637, 10.099, 5.619], [2.447, 7.502, 3.027], [3.454, 6.605, 0.024], [6.065, 10.317, 8.099], [4.97, 4.233, 10.403], [3.037, 1.244, 6.541], [6.743, 9.296, 10.765], [4.934, 7.731, 2.009], [9.323, 3.998, 3.292], [3.31, 5.066, 8.458], [5.037, 2.71, 8.052], [8.326, 1.043, 8.167], [7.5, 4.338, 8.019], [1.743, 9.609, 4.577], [3.82, 10.446, 2.904], [9.71, 9.244, 8.779], [1.465, 3.635, 4.308], [9.122, 10.488, 5.344], [10.317, 8.645, 3.74], [9.411, 9.135, 1.08], [6.427, 0.172, 2.739], [1.752, 9.412, 8.332], [0.21, 6.01, 4.299], [3.482, 9.547, 0.137], [7.287, 6.16, 1.906], [7.363, 8.62, 2.504], [0.568, 0.615, 10.084], [5.628, 7.645, 4.841], [10.446, 3.835, 9.352], [4.179, 4.423, 5.723], [1.161, 8.397, 0.408], [0.02, 8.12, 6.292], [6.331, 6.505, 10.141], [9.293, 6.042, 7.02], [9.082, 6.629, 9.522], [5.581, 6.059, 7.561], [5.483, 1.067, 0.077], [2.425, 4.858, 2.164], [0.092, 3.025, 1.473], [8.583, 1.164, 0.396], [10.45, 5.964, 1.488]], "Sn": [[2.95, 0.434, 4.68], [5.07, 1.46, 2.147], [4.239, 2.452, 9.921], [5.923, 4.026, 6.737], [10.422, 7.494, 8.158], [8.802, 2.615, 1.895], [10.635, 10.655, 3.85], [6.402, 6.139, 3.787], [0.507, 4.621, 2.768], [7.948, 10.359, 1.515], [1.824, 0.631, 8.34], [5.023, 0.912, 7.026], [2.476, 8.087, 9.712], [7.484, 6.395, 8.311], [1.305, 7.647, 4.754], [5.078, 10.01, 9.848]], "Zn": [[9.753, 5.171, 10.665], [9.487, 4.21, 7.761], [1.548, 4.294, 8.919], [7.965, 9.867, 8.361], [10.608, 9.589, 10.464]]}}, "structure_relaxed_by_dft": {"cubic_cell_side_angstrom": 10.756, "positions_angstrom": {"Ga": [[3.514, 6.375, 1.902], [0.782, 2.782, 5.909], [2.825, 5.269, 6.689], [4.612, 5.885, 9.454], [6.462, 7.655, 0.939]], "In": [[6.526, 4.488, 0.893], [8.448, 1.478, 6.186], [4.743, 8.015, 6.679], [9.646, 1.858, 9.463], [3.477, 3.913, 3.767], [2.315, 9.247, 1.899], [9.304, 7.429, 2.327], [1.52, 1.716, 0.86], [5.43, 9.213, 3.502], [9.159, 5.092, 5.07], [8.827, 8.428, 5.548]], "O": [[3.497, 2.298, 1.207], [8.389, 3.834, 0.339], [3.805, 0.574, 8.85], [7.486, 8.152, 7.217], [1.011, 1.264, 4.751], [4.908, 5.189, 2.795], [6.417, 2.03, 5.988], [1.258, 4.313, 6.909], [2.839, 7.02, 6.024], [1.082, 0.146, 2.198], [4.347, 8.191, 8.728], [6.969, 4.75, 5.133], [6.63, 2.82, 2.185], [9.066, 0.84, 2.932], [2.248, 2.526, 9.588], [4.158, 1.972, 3.944], [8.297, 6.868, 4.26], [1.26, 6.614, 8.861], [9.608, 3.209, 6.002], [0.357, 1.644, 7.454], [4.648, 10.089, 5.601], [2.458, 7.501, 3.042], [3.448, 6.592, 0.02], [6.045, 10.309, 8.089], [4.98, 4.225, 10.391], [3.026, 1.243, 6.53], [6.739, 9.299, 10.746], [4.923, 7.739, 1.989], [9.31, 4.003, 3.288], [3.321, 5.038, 8.445], [5.046, 2.698, 8.048], [8.308, 1.052, 8.175], [7.502, 4.318, 8.007], [1.74, 9.609, 4.621], [3.804, 10.442, 2.891], [9.683, 9.228, 8.758], [1.482, 3.675, 4.319], [9.133, 10.484, 5.357], [10.322, 8.646, 3.732], [9.402, 9.118, 1.081], [6.415, 0.165, 2.74], [1.735, 9.399, 8.333], [0.206, 6.023, 4.268], [3.465, 9.541, 0.136], [7.303, 6.15, 1.9], [7.355, 8.604, 2.517], [0.54, 0.63, 10.064], [5.598, 7.618, 4.822], [10.438, 3.827, 9.35], [4.177, 4.406, 5.71], [1.146, 8.364, 0.402], [0.014, 8.086, 6.284], [6.339, 6.5, 10.123], [9.267, 6.041, 7.014], [9.072, 6.619, 9.516], [5.578, 6.038, 7.548], [5.47, 1.066, 0.08], [2.425, 4.843, 2.139], [0.086, 3.013, 1.486], [8.556, 1.157, 0.413], [10.45, 5.955, 1.477]], "Sn": [[2.952, 0.435, 4.669], [5.066, 1.461, 2.153], [4.229, 2.455, 9.909], [5.92, 4.012, 6.727], [10.419, 7.482, 8.156], [8.789, 2.609, 1.912], [10.628, 10.648, 3.849], [6.412, 6.128, 3.784], [0.515, 4.619, 2.76], [7.939, 10.341, 1.523], [1.801, 0.637, 8.329], [5.014, 0.913, 7.011], [2.473, 8.07, 9.698], [7.48, 6.376, 8.299], [1.314, 7.644, 4.763], [5.063, 10.003, 9.838]], "Zn": [[9.741, 5.159, 10.656], [9.505, 4.207, 7.745], [1.544, 4.325, 8.924], [7.939, 9.861, 8.364], [10.589, 9.586, 10.451]]}}, "run_times": ["melt and quench on the learned potential PET-MAD-S 1.6 (with VASP's single points, to correct its pressure), 6 runs (96 to 101 atoms): 2,989 to 5,560 s each on 16 vCPUs (AMD EPYC).", "r²SCAN+rVV10 relaxation in VASP, 6 runs (96 to 101 atoms): 871 to 3,248 s each on 16 vCPUs (AMD EPYC, Intel Xeon).", "r²SCAN response to a field in VASP, 4 runs (98 to 101 atoms): 1,617 to 3,404 s each on 16 vCPUs (AMD EPYC, Intel Xeon).", "r²SCAN+rVV10 force constants in VASP, 4 runs (98 to 101 atoms): 1,430 to 2,510 s each on 16 vCPUs (AMD EPYC, Intel Xeon).", "r²SCAN+rVV10 elastic constants in VASP, 5 runs (96 to 101 atoms): 3,002 to 6,463 s each on 16 vCPUs (AMD EPYC, Intel Xeon).", "HSE06 levels in VASP, 4 runs (98 to 101 atoms): 271 to 433 s each on 16 vCPUs (AMD EPYC, Intel Xeon).", "r²SCAN optical spectrum in VASP, 4 runs (98 to 101 atoms): 1,256 to 2,367 s each on 16 vCPUs (AMD EPYC, Intel Xeon).", "r²SCAN+rVV10 elastic constants in VASP, with no result: 5,830 s on 16 vCPUs (AMD EPYC)."]}